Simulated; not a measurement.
{"formula": "RhPd2Pt6", "space_group": "C2/m", "property": "electric field gradients and quadrupole couplings", "method": {"name": "r²SCAN", "program": "dft", "known_error": "In our tests on 74 crystals, none a known magnet or with a U, 83 quadrupole couplings lay typically 10% from the measured ones, but small ones can be far off, and in four salts with nearly degenerate d orbitals Fe's Mössbauer splittings were mostly 1.6 to 3 times too large."}, "notes": ["Spin–orbit coupling is left out, which can move the gradients at and beside Pt. In our tests it moved some heavy elements' by next to nothing, and Bi's in Bi₂Se₃ by over half.", "The gradients are those of the magnetic state, whose order, uneven filling of the orbitals or slight distortion can give a site a gradient or an asymmetry that the structure's symmetry forbids.", "The remaining notes are on the crystal's structure and ground state.", "The magnetic orders were compared without spin–orbit coupling, which is strong on Rh, and can change which is lowest.", "r²SCAN can give a metal moments that are too large, or that the real one lacks, and can choose the wrong order."], "caution": "Some of these results are doubtful; see the notes after them.", "values": {"sites": null}, "structure": {"cell": {"a": 14.381, "b": 2.769, "c": 8.328, "beta": 124.9}, "sites": [["Rh", "2a", 0, 0, 0], ["Pd", "4i", 0.3346, 0, 1], ["Pt", "4i", 0.0012, 0, 0.6705], ["Pt", "4i", 0.3329, 0, 0.3323], ["Pt", "4i", 0.3358, 0, 0.6722]], "relaxed_in": "r²SCAN", "starting_structure": "a calculated one from the Alexandria database"}, "ground_state": {"method": "r²SCAN", "program": "dft", "energy_above_hull_meV_per_atom": 21, "magnetic_order": "ferromagnetic"}, "notes_on_the_results": {"notes": ["The gradients are for atoms at rest. Vzz is the tensor's principal value of largest size, in 10²¹ V/m², and η its asymmetry. A site's number counts its element's sites in the structure's order. None is given as a value, since a gradient at Pt didn't settle.", "At Pt1, Vzz = +1.94 along c (along its bonds to Pt and Rh) and η = 0.23. A coarser mesh of k-points changes it by 10%.", "The gradient at Pt2 didn't settle, since its Vzz of about −0.98 changes by 0.26 on a coarser mesh of k-points.", "At Pt3, Vzz = +1.87 at 42° to its shortest bond (to Pd) and η = 0.41. A coarser mesh of k-points changes it by 9%.", "By Löwdin's projections, Pt1's d orbitals hold 8.93 electrons, and dxy + dx²−y² − (dxz + dyz)/2 − dz² is 0.00, with z along the axis of Vzz; Pt3's d orbitals hold 8.93 electrons, and dxy + dx²−y² − (dxz + dyz)/2 − dz² is −0.04, with z along the axis of Vzz. These counts move charge from anions to cations, so they compare only between sites with like neighbours, and to about 0.03 electron. A positive imbalance makes Vzz more positive, but uneven p orbitals, which aren't counted, often outweigh it.", "Vzz at other sites: Rh +0.89, Pd +1.47. Vzz at Rh is unsure, since it changes much with the k-points.", "At another element's site that isn't called unsure, a coarser mesh of k-points may change the gradient by up to a quarter, or by 0.04 × 10²¹ V/m² where it is small."]}, "run_times": {"this_property": ["r²SCAN single point with electric field gradients, 2 runs (9 atoms, spin-polarised, 800 eV cutoff): 3.3 min (1,536 k-points) and 11 min (3,000 k-points) on 16 vCPUs (AMD EPYC).", "r²SCAN single point (9 atoms, 1,200 k-points, spin-polarised): 1.7 min on 16 vCPUs (AMD EPYC).", "Together these used 4.2 vCPU-hours."]}}